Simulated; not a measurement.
{"formula": "BaAg2ZrS4", "space_group": "I222", "property": "piezoelectric response", "method": {"name": "r²SCAN+rVV10, from the Berry phases and stresses of strained cells, the Born charges and the vibrations at Γ, at 0 K, with the response to a field in r²SCAN", "program": "dft", "known_error": "In our tests of r²SCAN on three crystals like wurtzite, d₃₃ was 2 to 20% from the measured one, and a soft crystal's coefficients, or those whose electrons' and atoms' parts largely cancel, can be much further off."}, "notes": ["The coefficients are the independent ones of one domain, in Voigt's notation, with x along a and y in the plane of a and b. e is for a held strain, and d for a free crystal. Both change sign in the inverted crystal.", "The remaining notes are on the crystal's structure and ground state.", "r²SCAN+rVV10 puts Cu's and Ag's filled d levels too high, so such a compound's gap is typically 0.6 to 1.1 eV too narrow, and can close."], "values": {"largest_longitudinal_e_C_per_m2": 0.19, "largest_longitudinal_d_pC_per_N": 9.2, "largest_shear_d_pC_per_N": 26.7, "size_of_hydrostatic_d_pC_per_N": 0.0, "largest_longitudinal_g_mV_m_per_N": 80.2, "largest_thickness_coupling_k2_percent": 0.6, "largest_shear_thickness_coupling_k2_percent": 2.8, "largest_clamped_film_e31f_C_per_m2": 0.3, "largest_harvesting_figure_GPa": 0.74, "e_C_per_m2": {"e14": -0.14, "e25": -0.21, "e36": -0.15}, "d_pC_per_N": {"d14": -12.8, "d25": -26.7, "d36": -8.4}, "elastic_constants_GPa": {"C11": 82.6, "C12": 37.5, "C13": 31.0, "C22": 57.7, "C23": 25.5, "C33": 61.9, "C44": 10.9, "C55": 7.9, "C66": 18.0}}, "structure": {"cell": {"a": 6.613, "b": 7.245, "c": 8.259}, "sites": [["Ag", "4i", 0, 0, 0.3257], ["Ba", "2b", 0.5, 0, 0], ["Zr", "2d", 0, 0.5, 0], ["S", "8k", 0.1997, 0.3009, 0.1729]], "relaxed_in": "r²SCAN+rVV10", "starting_structure": "a calculated one from the Alexandria database"}, "ground_state": {"method": "r²SCAN+rVV10", "program": "dft", "energy_above_hull_meV_per_atom": 71, "magnetic_order": "none"}, "notes_on_the_results": {"notes": ["The longitudinal e is largest in size along (x, y, z) = (0.58, 0.58, 0.58), at −0.19 C/m². Of that, +0.46 comes from the electrons with the atoms held, and −0.65 from the atoms' shifts.", "A plate's most nearly longitudinal thickness vibration has a coupling k² of up to 0.6%, with the plate's normal along (x, y, z) = (0.53, 0.56, 0.63). Along it, the static permittivity with the cell held is 12.7, and the stiffness against stretching is 58 GPa. A shear thickness vibration's k² is up to 2.8%, with the normal along (x, y, z) = (0.75, 0.66, 0.00). Its motion is along (x, y, z) = (0.00, 0.00, 1.00), with an e of 0.17 C/m² in size and a stiffness at zero field of 9.2 GPa. The static permittivity along that normal is 12.8.", "In a film that its substrate holds in the plane, the transverse coefficient e₃₁,f, which is the charge on its faces for a stretch in the plane, is up to 0.30 C/m² in size, with the film's normal along (x, y, z) = (0.45, 0.78, 0.44). With that normal, e₃₁,f is +0.30 C/m² for a stretch along (x, y, z) = (−0.70, 0.00, 0.71), against +0.07 for one across that. Of the +0.30, −0.62 comes from the electrons with the atoms held, and +0.92 from the atoms' shifts. The harvesting figure e₃₁,f²/ε is up to 0.74 GPa, with the normal along (x, y, z) = (0.46, 0.76, 0.46), where the film's relative permittivity is 13.6.", "In size, the largest longitudinal d is 9.2 pC/N, along (x, y, z) = (0.58, 0.58, 0.58). The largest voltage coefficient g of a plate with electrodes on its faces, which is d over the free crystal's permittivity, both along its normal, is 80.2 mV m/N, along (x, y, z) = (0.60, 0.54, 0.59). The largest shear coefficient of any cut is 26.7 pC/N in size, with the field along b, and the shear in the plane normal to the field. The crystal isn't polar, so an equal pressure on all sides gives no polarisation."]}, "run_times": {"this_property": ["r²SCAN+rVV10 finite-difference Γ-point phonons with their ground state (8 atoms, 5×5×5 k-mesh): 35 s on 16 vCPUs (AMD EPYC).", "r²SCAN DFPT permittivity and Born charges with their ground state (8 atoms, 5×5×5 k-mesh, further k-points of its own for the field's response): 27 s on 16 vCPUs (AMD EPYC).", "r²SCAN+rVV10 single point with Berry-phase polarisation, 7 runs (8 atoms, 5×5×5 k-mesh): 17 to 30 s each on 4 vCPUs (Intel Xeon), summing to 2.5 min.", "Together these used 27 vCPU-minutes."]}}